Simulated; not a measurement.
{"material": "amorphous SrTiO₃", "defect": "Eu in place of Sr", "method": "These results are calculated by density functional theory, in the hybrid HSE06 unless a key names another functional. The film is modelled by 6 periodic cells, with no surface, which were chosen from 8 for a low energy and a wide gap. First the learned potential PET-MAD-S 1.6 quenched them from the melt at about 60 K/ps, with springs to keep hot anions from pairing. r²SCAN then aged each by keeping whichever of over 100 local disturbances lowered it, and r²SCAN+rVV10 relaxed it to zero stress. Plain r²SCAN then relaxed its atoms once more. Each site is a random Sr atom of a cell. The film only relaxes about the defect, and isn't melted or annealed with it, so an impurity that was there during growth may be bonded otherwise. Our plane-wave PAW DFT code relaxed each charge at fixed volume and spin, first in r²SCAN (500 eV) from distorted starts and from the neighbouring charges' structures, and then in HSE06 (450 eV) from the best of those, at Γ. Spin–orbit coupling and zero-point motion are left out. Charged cells have Kumagai and Oba's correction, and vertical levels that of Gake et al., both in our own code, with the film's dielectric constants from perturbation theory in r²SCAN, at Γ in one to three of its cells.", "known_error": "In our tests, mostly on vacancies, H and main-group guests in oxides and nitrides, a site's thermodynamic level in HSE06 moved by 0.05 eV in VASP at the same structures (root mean square), by 0.2 in a cell four times as large, and by 0.2 with 60% more starts, which moved a mean of six sites by 0.1. Most hardly moved, and a few by 1 eV or more. Those starts moved HSE06's vertical levels by 0.4 eV, and formation energies in both HSE06 and r²SCAN by 0.2, apart from two sites in Si₃N₄. Where we compared them, HSE06's gaps of such cells lay from about 1.5 eV under measured ones (SiO₂ and AlN) to about 1 over (Nb₂O₅), so whether a level near an edge is in a real film's gap isn't settled.", "check_against_measurements": "In HSE06, eleven vertical levels in amorphous oxides were 0.9 eV from measured absorption, photoemission and detrapping energies (root mean square), which misses our bar of 0.6, though an absorption also has the attraction that these leave out. The error in a change was 1.2 eV, against 2.1 for predicting none. HSE06's thermodynamic levels in two silicate glasses failed against redox potentials in melts: under 80% of pairs were in order, and changes were worse than predicting none. A melt compensates each charge and these cells don't, and the errors follow the defect's charge, by about 1 eV for each unit.", "warnings": ["Where a relaxed state has an unpaired hole on the film's anions, its spin was only tried parallel to the 4f shell's."], "definitions": "A level is the Fermi level at which two relaxed charges are equal in energy, whatever barrier lies between them. A vertical level keeps the atoms of its first charge, and has no attraction between electron and hole. Each method's edges are its own highest filled and lowest empty levels of the same cell with nothing added. They can be tail states, and they and the film's own traps can lie on the miscoordinated atoms that a fast quench leaves. U is the level at which a charge gains an electron less that at which it loses one. It is given only at sites where every carrier is on or beside the defect, and the spin on the Eu changes in both steps with no bond between anions made or broken, so its mean needn't be the difference of the mean levels. A carrier counts as spread if under about half of it lies in a sphere of 15 atoms' volume. So small a cell can't hold a shallow, hydrogen-like state. A state with no unpaired electron is spin-restricted. Each method has its own state of each charge, which is the lowest that it found, except that one with a spread carrier has to be 0.7 eV lower to count, and one with a carrier trapped elsewhere 0.5 eV. Charges that weren't tried can be lower, as the film itself can trap further carriers. A bond is any contact within 0.45 Å of the covalent radii's sum that no third atom bridges at over 80°. Formation energies have the Fermi level at the method's own valence edge, and exchange atoms with distorted bcc Eu and fcc Sr. They leave out what the glass itself gained, where undoing the defect shows a gain. If the Eu held all the change, its formal valence would be the charge plus 2. An atom's spin or share is that in its Voronoi cell.", "charges_tried": ["+1", "0", "−1"], "site": "6 of 6", "place_angstrom": [9.02, 2.29, 7.72], "bonds_of_the_Sr_that_was_there_in_r2scan": "O at 2.42, O at 2.42, O at 2.56, O at 2.60, O at 2.66, O at 2.69, O at 2.76 Å", "the_host_cells_atoms_by_number_of_bonds_in_r2scan": {"O": {"3": 15, "4": 42, "5": 6}, "Sr": {"6": 11, "7": 8, "8": 1, "9": 1}, "Ti": {"4": 4, "5": 14, "6": 3}}, "structure_before_relaxing_made_from_the_r2scan_host": {"lattice_angstrom": [[11.464, -0.147, -0.447], [-0.154, 11.948, -0.421], [-0.447, -0.413, 11.428]], "positions_angstrom": {"O1": [4.31, 3.38, 9.36], "O2": [9.69, 2.87, 1.45], "O3": [8.08, 9.52, 4.26], "O4": [0.43, 6.87, 7.25], "O5": [6.58, 5.36, 3.87], "O6": [7.07, 0.87, 1.46], "O7": [7.52, 3.92, 6.36], "O8": [5.19, -0.93, 2.92], "O9": [7.19, 2.65, 3.82], "O10": [8.88, 6.12, 5.21], "O11": [7.05, 2.69, 9.05], "O12": [3.0, 1.27, 5.42], "O13": [4.78, 1.73, 2.46], "O14": [0.93, 8.01, 1.34], "O15": [8.18, -0.38, 10.66], "O16": [4.66, 0.26, 7.65], "O17": [10.14, 4.43, 7.77], "O18": [1.79, -0.39, 3.72], "O19": [7.83, 6.13, 10.12], "O20": [3.42, 10.36, 5.35], "O21": [0.75, 3.83, 2.87], "O22": [0.67, 9.39, 8.2], "O23": [5.13, 7.46, 9.71], "O24": [3.5, 4.39, 2.93], "O25": [7.54, 9.97, 1.96], "O26": [10.21, 2.98, 10.03], "O27": [7.76, 8.87, 10.9], "O28": [2.24, 0.09, 9.33], "O29": [3.18, 11.22, 0.6], "O30": [6.79, 10.86, 7.37], "O31": [3.06, 5.73, 0.04], "O32": [0.88, 8.82, 4.51], "O33": [1.3, 3.81, 8.76], "O34": [4.83, 3.07, 6.74], "O35": [3.97, 6.83, 6.81], "O36": [10.84, 1.75, 5.72], "O37": [5.46, 8.34, 3.36], "O38": [3.59, 8.27, 0.69], "O39": [1.95, 7.58, 9.74], "O40": [10.67, 0.25, 8.13], "O41": [9.93, 7.79, 8.66], "O42": [2.42, 6.94, 3.24], "O43": [9.62, 3.89, 3.94], "O44": [1.74, 13.85, 0.25], "O45": [2.19, 4.71, 5.31], "O46": [6.28, 3.77, 1.0], "O47": [10.16, 11.2, 3.99], "O48": [0.96, -0.41, 6.83], "O49": [0.28, 11.16, 10.4], "O50": [0.02, 6.1, 3.89], "O51": [5.96, 10.94, -0.27], "O52": [9.46, 11.41, 1.33], "O53": [9.42, 10.22, 6.47], "O54": [11.48, 5.94, 9.88], "O55": [5.78, 5.48, 8.02], "O56": [9.65, 5.66, 1.39], "O57": [6.95, 8.0, 7.32], "O58": [5.99, 10.86, 4.99], "O59": [8.29, 12.49, 5.51], "O60": [6.77, 7.04, 0.91], "O61": [4.46, 1.14, -0.2], "O62": [4.41, 9.28, 7.78], "O63": [10.13, 8.52, 2.48], "Sr64": [3.89, 3.49, 0.31], "Sr65": [10.22, 7.59, -0.14], "Sr66": [6.01, 0.56, 9.74], "Sr67": [2.36, 1.96, 3.14], "Sr68": [8.29, 5.99, 7.67], "Sr69": [3.59, 9.28, 10.15], "Sr70": [4.72, 6.38, 1.99], "Sr71": [8.01, 7.13, 2.96], "Sr72": [2.77, 2.01, 7.79], "Sr73": [3.09, 5.48, 8.91], "Sr74": [3.0, 9.61, 2.59], "Sr75": [2.31, 8.43, 6.42], "Sr76": [10.79, 1.31, -0.15], "Sr77": [4.66, 5.04, 5.36], "Sr78": [9.36, 1.48, 3.55], "Sr79": [5.55, 1.36, 5.23], "Sr80": [10.24, 8.23, 5.43], "Sr81": [8.5, 9.7, 8.68], "Sr82": [-0.11, 4.65, 6.13], "Sr83": [8.36, 4.29, -0.25], "Ti84": [6.25, 9.88, 3.34], "Ti85": [-0.22, 4.34, 9.6], "Ti86": [1.97, 5.11, 3.6], "Ti87": [6.66, 7.31, 10.78], "Ti88": [2.22, 7.31, 0.08], "Ti89": [5.35, 7.49, 7.83], "Ti90": [0.61, 7.66, 3.21], "Ti91": [0.2, 7.6, 8.84], "Ti92": [10.5, 12.01, 5.73], "Ti93": [10.42, 4.31, 2.32], "Ti94": [2.57, 0.51, -0.16], "Ti95": [5.1, 0.06, 1.31], "Ti96": [4.94, 10.64, 6.63], "Ti97": [9.34, 10.14, 2.73], "Ti98": [2.25, -0.34, 5.41], "Ti99": [7.82, 10.8, 5.8], "Ti100": [5.7, 3.65, 8.21], "Ti101": [0.48, 11.2, 8.55], "Ti102": [7.86, 11.07, 0.25], "Ti103": [7.96, 4.55, 4.74], "Ti104": [6.44, 2.46, 2.19], "Eu105": [9.02, 2.29, 7.72]}}, "gap_in_hse06_ev": 4.64, "gap_in_r2scan_ev": 3.29, "levels": [{"charges": "+1/0", "above_valence_edge_in_hse06_ev": 2.99, "below_conduction_edge_in_hse06_ev": 1.65, "above_valence_edge_in_r2scan_ev": 1.95}, {"charges": "0/−1", "above_valence_edge_in_hse06_ev": 3.93, "below_conduction_edge_in_hse06_ev": 0.71, "above_valence_edge_in_r2scan_ev": 3.32, "notes_on_hse06": ["Here a carrier lies mainly on the film's atoms beyond the defect's first neighbours at charge −1, in a trap that the film has anyway or that the defect made."]}], "vertical_levels": [{"from_charge": "+1", "to_charge": "0", "above_valence_edge_in_hse06_ev": 4.11, "below_conduction_edge_in_hse06_ev": 0.53}, {"from_charge": "0", "to_charge": "+1", "above_valence_edge_in_hse06_ev": 1.72, "below_conduction_edge_in_hse06_ev": 2.92}], "states_in_hse06": [{"charge": "+1", "unpaired_electrons": 6, "carriers": "on or beside the defect", "lowest_of_the_charges_tried_at_fermi_levels": "below 2.99 eV", "formation_energy_in_r2scan_ev": -2.03, "correction_included_in_hse06_ev": 0.16, "bonds_of_the_added_Eu": "O at 2.27, O at 2.27, O at 2.36, O at 2.46, O at 2.48, O at 2.50, O at 2.58 Å", "atoms_with_most_spin": [{"atom": "Eu105", "spin": 6.02}], "unpaired_electrons_tried_in_either_method": [6], "starts": {"HSE06": 1, "r²SCAN": 8}, "largest_force_ev_per_angstrom": 0.019, "relaxed_positions_of_atoms_that_moved_over_0.15_angstrom": {"O1": [4.52, 3.36, 9.33], "O7": [7.76, 3.82, 6.45], "O11": [7.24, 2.63, 8.94], "O17": [10.25, 4.33, 7.71], "O26": [10.21, 2.9, 9.86], "O33": [1.42, 3.81, 8.89], "O36": [10.68, 1.81, 5.83], "O59": [8.26, 12.53, 5.71], "Sr73": [3.24, 5.46, 9.0], "Ti100": [5.85, 3.64, 8.13]}}, {"charge": "0", "unpaired_electrons": 7, "carriers": "on or beside the defect", "lowest_of_the_charges_tried_at_fermi_levels": "above 2.99 eV and below 3.93 eV", "formation_energy_in_r2scan_ev": -0.08, "bonds_of_the_added_Eu": "O at 2.40, O at 2.41, O at 2.56, O at 2.57, O at 2.67, O at 2.67, O at 2.76 Å", "atoms_with_most_spin": [{"atom": "Eu105", "spin": 6.91}], "unpaired_electrons_tried_in_either_method": [7], "starts": {"HSE06": 1, "r²SCAN": 9}, "largest_force_ev_per_angstrom": 0.04}, {"charge": "−1", "unpaired_electrons": 8, "carriers": "some trapped elsewhere in the film", "lowest_of_the_charges_tried_at_fermi_levels": "above 3.93 eV", "formation_energy_in_r2scan_ev": 3.24, "correction_included_in_hse06_ev": 0.06, "bonds_of_the_added_Eu": "O at 2.40, O at 2.40, O at 2.56, O at 2.56, O at 2.63, O at 2.67, O at 2.80 Å", "atoms_with_most_spin": [{"atom": "Eu105", "spin": 6.91}, {"atom": "Ti95", "spin": 0.79, "from_the_added_atom_angstrom": 7.1, "bonds": "O at 1.94, O at 2.00, O at 2.02, O at 2.09, O at 2.13, O at 2.13 Å"}], "other_minima": [{"uncorrected_energy_over_this_in_hse06_ev": 0.06, "unpaired_electrons": 8}], "unpaired_electrons_tried_in_either_method": [8], "starts": {"HSE06": 2, "r²SCAN": 10}, "largest_force_ev_per_angstrom": 0.035}]}